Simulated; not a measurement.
{"series": "Al(C2H5)(CH3)* → Al(CH3)* + C2H5*, on the clean faces of conductors", "what_changes": "the face", "about": "These values are gathered from the members' own records, and the series may have further members that aren't given here. A pair of members is compared in the methods that have both. The methods disagree on it if two put it in opposite orders, each by more than any stated margin, and it's otherwise too close to tell if one is within that margin. Signs are counted likewise. A percentage is null where the mean size is within the margin. Agreement between methods doesn't show that they're right.", "quantities": [{"quantity": "the reaction's energy, in eV", "methods_and_checks": ["Plane-wave PAW DFT. rev-vdW-DF2 made the structures and vibrations, from starts that learned potentials proposed, and r²SCAN+rVV10, optB88-vdW and RPBE are single points on those structures. optB88-vdW is close kin to rev-vdW-DF2, so their agreement shows little, and RPBE has no dispersion, so it binds large fragments too weakly. A star marks what is adsorbed. Each fragment is alone in its cell on a clean face, where a film that grows is crowded and rough. Energies are electronic, with no zero-point energy unless they say so. Against 9 binding energies of H, O and small molecules on Ru, Rh and Ir, derived from measurements, the mean absolute error was 0.33 eV (29% of the mean size) in rev-vdW-DF2, 0.49 (43%) in r²SCAN+rVV10, 0.33 (29%) in optB88-vdW and 0.29 (25%) in RPBE. In rev-vdW-DF2, all of them were too strong. RPBE's error is mostly that of NH₃ and two alkanes, which it binds too weakly or not at all. In rev-vdW-DF2, 7 differences between them of over 0.2 eV (0.61 on average) were 25% off, and 100% had the right sign. So rev-vdW-DF2 missed our pass mark (0.2 eV and 25%, with differences under 50% off and 85% right in sign). Trends between faces are barely tested. No measured case had a halogen, a precursor or a large ligand, or was on Mo or a compound. In all 26 whole reactions that were checked against tabulated enthalpies (of metal halides, carbonyls and RuO₄), all four methods put the way from the gaseous precursor to the film too far uphill, by a mean 1.6 to 1.9 eV a molecule (47% to 57% of the mean size). Their spread doesn't show this error, and how it's shared among the steps is unknown."], "members": [{"member": "Al₃Ta(110)", "rev-vdW-DF2": 0.24, "r²SCAN+rVV10": 0.3, "optB88-vdW": 0.25, "RPBE": 0.13}, {"member": "Al₃Ti(110)", "rev-vdW-DF2": 0.01, "r²SCAN+rVV10": 0.03, "optB88-vdW": 0.03, "RPBE": -0.07}, {"member": "D0₂₃-ZrAl₃(110)", "rev-vdW-DF2": -0.19, "r²SCAN+rVV10": -0.26, "optB88-vdW": -0.17, "RPBE": -0.27}], "agreement": {"margin": 0.05, "all methods but RPBE": {"on_each_member's_sign": {"agree": 2, "disagree": 0, "too_close_to_tell": 1}, "on_each_pair's_order": {"agree": 3, "disagree": 0}}, "all methods": {"on_each_member's_sign": {"agree": 2, "disagree": 0, "too_close_to_tell": 1}, "on_each_pair's_order": {"agree": 3, "disagree": 0}}, "r²SCAN+rVV10 against rev-vdW-DF2": {"on_each_member's_sign": {"agree": 2, "disagree": 0, "too_close_to_tell": 1}, "on_each_pair's_order": {"agree": 3, "disagree": 0}, "mean_difference": 0.00333, "mean_absolute_difference_as_percent_of_the_mean_size": 34.1, "mean_absolute_difference_in_changes_between_members_as_percent_of_their_mean_size": 30.2}, "optB88-vdW against rev-vdW-DF2": {"on_each_member's_sign": {"agree": 2, "disagree": 0, "too_close_to_tell": 1}, "on_each_pair's_order": {"agree": 3, "disagree": 0}, "mean_difference": 0.0167, "mean_absolute_difference_as_percent_of_the_mean_size": 11.4, "mean_absolute_difference_in_changes_between_members_as_percent_of_their_mean_size": 2.3}, "RPBE against rev-vdW-DF2": {"on_each_member's_sign": {"agree": 2, "disagree": 0, "too_close_to_tell": 1}, "on_each_pair's_order": {"agree": 3, "disagree": 0}, "mean_difference": -0.09, "mean_absolute_difference_as_percent_of_the_mean_size": 61.4, "mean_absolute_difference_in_changes_between_members_as_percent_of_their_mean_size": 7.0}}}, {"quantity": "the barrier, as the rise from the reactants to the highest of them, the top and the products, in eV", "methods_and_checks": ["Plane-wave PAW DFT. rev-vdW-DF2 made the structures and vibrations, from starts that learned potentials proposed, and r²SCAN+rVV10, optB88-vdW and RPBE are single points on those structures. optB88-vdW is close kin to rev-vdW-DF2, so their agreement shows little, and RPBE has no dispersion, so it binds large fragments too weakly. A star marks what is adsorbed. Each fragment is alone in its cell on a clean face, where a film that grows is crowded and rough. Energies are electronic, with no zero-point energy unless they say so. Against 15 barriers of small molecules on Ru, Rh, Ir and NiAl, derived from measurements (three are those of functionals that match molecular beams, one of them RPBE), the mean absolute error was 0.41 eV (46% of the mean size) in rev-vdW-DF2, 0.50 (55%) in r²SCAN+rVV10, 0.35 (39%) in optB88-vdW and 0.16 (18%) in RPBE. On average rev-vdW-DF2 put the 7 from the gas 0.56 eV (77%) too low, the 5 splittings on the surface 0.29 eV (31%) too low and the 3 recombinations 0.28 eV (22%) too high. In rev-vdW-DF2, 29 differences between them of over 0.2 eV (0.87 on average) were 58% off, and 86% had the right sign. So rev-vdW-DF2 missed our pass mark (0.2 eV and 25%, with differences under 50% off and 85% right in sign). RPBE met it. Trends between faces are barely tested. No measured case had a halogen, a precursor or a large ligand, or was on Mo or a silicide. In all 26 whole reactions that were checked against tabulated enthalpies (of metal halides, carbonyls and RuO₄), all four methods put the way from the gaseous precursor to the film too far uphill, by a mean 1.6 to 1.9 eV a molecule (47% to 57% of the mean size). Their spread doesn't show this error, and how it's shared among the steps is unknown."], "members": [{"member": "Al₃Ta(110)", "rev-vdW-DF2": 0.24, "r²SCAN+rVV10": 0.3, "optB88-vdW": 0.25, "RPBE": 0.13}, {"member": "Al₃Ti(110)", "note": "On the lowest proposed path DFT found no saddle, and its start relaxed straight to the products.", "r²SCAN+rVV10": 0.03, "optB88-vdW": 0.05, "RPBE": 0.09}, {"member": "D0₂₃-ZrAl₃(110)", "rev-vdW-DF2": 0.0, "r²SCAN+rVV10": 0.0, "optB88-vdW": 0.0, "RPBE": 0.03}]}]}